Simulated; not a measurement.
{"property": "XPS core-level shifts at a defect", "host": "rutile TiO₂", "formula": "TiO2", "space_group": "P4_2/mnm", "defect": "vanadium (V, which isn't a vacancy) on a site of Ti", "symbol": "V_Ti(+1)", "charge": 1, "series": ["Core-level shifts of the host's atoms around a guest on a site of Ti in rutile TiO₂"], "method": "Every value is calculated by DFT, and not measured, in the plane-wave PAW program VASP 6.6.1. The cell has 144 sites, on a lattice from r²SCAN in our DFT code, with one mean-value k-point, a cutoff of 410 eV and the PAW files O, Ti_sv and V_sv. The start is the lowest state of this charge in an earlier search of many sites, shapes and spins, in r²SCAN and HSE06. Its relaxation is in the meta-GGA r²SCAN, as a closed shell. That state's bonds, charges and core levels are used to choose at most three atoms, within 5.5 Å of the defect. On that structure, r²SCAN, the screened hybrid HSE06 and the GGA PBEsol give each one's binding energy as the difference of two total energies (ΔSCF), without and with a whole core hole. Its electron leaves the cell, the valence electrons relax, and the atoms and the other core electrons are held. The hole has no spin, and there is no spin–orbit coupling. Such an energy holds a constant of the PAW file, so only its shift is given, from a reference in the same supercell. Our own code aligns each cell with the perfect one by its far atoms' core levels, and takes out the potential of a charged defect's images, as Kumagai and Oba's point charges (Phys. Rev. B 89, 195205) in the crystal's calculated static permittivity. Bader charges are from critic2, with the smooth valence density summed in the whole density's basins, so they can differ from all-electron ones. The warm-ups start from neutral atoms' density, which in a charged cell draws a harmless warning from VASP's mixer (BRMIX).", "definitions": "A positive shift is to a higher binding energy. It's that between two peaks of one sample, with one Fermi level, in the limit of few defects. A defect that moves the Fermi level also moves all the peaks together, which isn't counted. A charged defect's own potential is counted, with no screening by free carriers or by a nearby defect of the other sign. The initial-state part is from the Kohn–Sham core level in the ground state, and the screening part is the rest, which is negative where the electrons screen the hole better than at the reference. The final state is the one that an SCF with a closed shell reached, and there are no satellites, widths or intensities. Few atoms lie beside a dilute defect, so a shift doesn't show that its peak could be seen. A small v is a vacancy.", "lab_check": "This method missed its lab check, whose mark was a mean miss of 25%. On 36 shifts of a host's atom with one or two known bonds changed, r²SCAN's mean miss was 0.63 eV, or 56% of the measured shifts' mean size (59% in HSE06 and 52% in PBEsol). Of the 34 that were measured at 0.3 eV or more, it gave 33 the right sign and 1 almost no shift, but it gave the smaller shift of Si–H in silicon the wrong sign. All are lines of O, C, Si, Ge or As, so no metal's line was checked, and none was measured at a lone defect in a bulk crystal. They are of the same bond at a surface, at an interface or in a film, where its strain, screening and charge differ. Our shift was too large in 13 of the 14 where our defect was charged (mostly O–H), and too small in 15 of the 22 where it was neutral. On 6 shifts between two forms of a guest, mostly in heavily doped or implanted samples, r²SCAN's mean miss was 2.55 eV (89%), with every sign right. Most of that miss is from two shifts in SiO₂ between forms of opposite charge, which it made about 2.5 times too large.", "known_error": "In our tests in r²SCAN, a cell about twice as large moved 35 shifts at 16 charged defects by a mean 0.02 eV (1.5% of their mean size) and at most 0.08, and 12 shifts at 6 neutral ones by a mean 0.04 eV (6%) and at most 0.15, at a deep defect in silicon. A cutoff of 600 eV with harder PAW files for the light elements moved 20 shifts by a mean 0.01 eV (0.7%). Like atoms' core levels in the perfect cells differ by up to 0.04 eV, and mostly by under 0.01, so a shift of under 0.1 eV means little. Searching 47 defects again, with three times the random moves, found a state that was over 0.1 eV lower at 5 of their 154 stable charges (3%), all in oxides.", "notes": ["V's own line isn't given, as this defect is the reference for V's other forms in this crystal."], "lines": [{"line": "O 1s", "atom": "O2", "which": "the O whose bonds the defect changes most, or one of several such, which is on or near a site of its own, 1.8 Å from the nearest part of the defect", "neighbours_in_r²SCAN": "1 V at 1.76 Å and 2 Ti at 2.08 to 2.13 Å", "Bader_charge_in_r²SCAN_e": -1.05, "against": "the line of O in the perfect crystal", "shift_eV": {"r²SCAN": 0.35, "HSE06": 0.41, "PBEsol": 0.32}, "agreement_between_methods": "The three methods agree on the sign. They span 0.09 eV, or 25% of their mean size.", "parts_in_r²SCAN_eV": {"initial_state": 0.58, "screening": -0.23}, "alignment_and_images_included_in_r²SCAN_eV": -0.03, "reference_sites_in_r²SCAN": [{"neighbours": "3 Ti at 1.95 to 1.98 Å", "Bader_charge_e": -1.17}]}, {"line": "Ti 2p", "atom": "Ti17", "which": "of the Ti at and around the defect, the one with the largest initial-state shift, which is on or near a site of its own, 3.5 Å from the nearest part of the defect", "neighbours_in_r²SCAN": "6 O at 1.88 to 2.13 Å", "Bader_charge_in_r²SCAN_e": 2.33, "against": "the line of Ti in the perfect crystal", "shift_eV": {"r²SCAN": -0.07, "HSE06": -0.08, "PBEsol": -0.07}, "agreement_between_methods": "The three methods agree that it's within 0.1 eV of zero. They span 0.01 eV.", "parts_in_r²SCAN_eV": {"initial_state": -0.1, "screening": 0.03}, "alignment_and_images_included_in_r²SCAN_eV": -0.03, "reference_sites_in_r²SCAN": [{"neighbours": "6 O at 1.95 to 1.98 Å", "Bader_charge_e": 2.34}]}], "structure_in_r²SCAN": {"shape": "One V lies on a 6-fold site of Ti, with 6 O at 1.76 to 2.13 Å.", "largest_force_eV_per_Å": 0.03, "triplet_above_the_closed_shell_at_this_structure_and_k_point_eV": 2.08, "nearest_and_most_shifted_atoms": {"columns": "atom, x, y and z (Å from the defect's middle), Bader charge (e), and initial-state shift (eV; O 1s and Ti 2p) from its own site in the perfect crystal, or for one of the defect's own atoms from its reference", "rows": ["V1 0.000 0.000 0.000 +2.32 –", "O2 0.876 0.655 -1.374 -1.05 +0.58", "O3 0.875 0.654 1.376 -1.05 +0.58", "O4 -1.348 1.143 0.001 -1.07 +0.50", "O5 -0.875 -1.106 -1.414 -1.14 +0.07", "O6 -0.877 -1.106 1.417 -1.14 +0.07", "O7 1.391 -1.607 0.001 -1.13 +0.02", "Ti8 -0.066 -0.286 -2.968 +2.33 +0.04", "Ti9 -0.066 -0.286 2.969 +2.33 +0.04", "O10 1.422 2.982 0.000 -1.17 -0.05", "O11 3.208 1.177 0.002 -1.16 -0.03", "O12 -1.394 1.166 -2.936 -1.16 +0.00", "O13 -1.391 1.169 2.938 -1.16 +0.00", "Ti14 -2.369 2.126 -1.523 +2.33 -0.06", "Ti15 -2.365 2.128 1.526 +2.33 -0.06", "Ti16 2.389 2.155 1.474 +2.33 -0.10", "Ti17 2.393 2.153 -1.473 +2.33 -0.10", "O18 3.703 -1.125 -1.479 -1.17 -0.07", "O19 -3.198 2.968 -2.962 -1.15 +0.09", "O20 -3.196 2.970 2.964 -1.15 +0.09"]}, "primitive_cell_Å": ["0.0000 0.0000 2.9532", "4.5962 0.0000 0.0000", "0.0000 4.5962 0.0000"], "supercell_matrix": [[3, 0, 2], [-3, 2, 0], [-3, 0, 2]], "nearest_image_Å": 12.8}, "run_times": ["r²SCAN relaxation in VASP, with core levels and a triplet's single point (144 atoms): 1,318 s on 16 vCPUs (AMD EPYC).", "r²SCAN relaxation of the perfect cell in VASP, with core levels and Bader charges (144 atoms): 364 s on 16 vCPUs (AMD EPYC).", "r²SCAN single point in VASP, and its Bader charges in critic2, 2 runs (144 atoms): 256 to 339 s each on 16 vCPUs (AMD EPYC, Intel Xeon).", "r²SCAN single points without a core hole and with each, in VASP, from a semilocal warm-up, 3 runs (144 atoms): 408 to 1,262 s each on 16 vCPUs (AMD EPYC, Intel Xeon).", "HSE06 single point without a core hole, in VASP, from a semilocal warm-up, 2 runs (144 atoms): 1,657 to 1,950 s each on 16 vCPUs (AMD EPYC).", "HSE06 single point with a core hole, in VASP, from a semilocal warm-up, 4 runs (144 atoms): 2,342 to 4,417 s each on 16 vCPUs (AMD EPYC).", "PBEsol single points without a core hole and with each, in VASP, from a semilocal warm-up, 3 runs (144 atoms): 265 to 915 s each on 16 vCPUs (AMD EPYC).", "PBEsol single point without a core hole, in VASP, from a semilocal warm-up (144 atoms): 177 s on 16 vCPUs (AMD EPYC)."]}